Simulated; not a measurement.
{"fragment": "SiHBr3", "formula": "SiHBr3", "face": "Mo₃Si(110)", "about": "Part of a network of reactions for the thermal atomic layer deposition of Mo3Si on itself. The slab was cut from the crystal at rev-vdW-DF2's lattice (a = 4.891 Å), and is 6.7 Å thick, with its lowest 44% of atoms held and Si outermost. In rev-vdW-DF2 it had the lowest surface energy of 15 endings of 5 low-index faces that aren't polar, each in its smallest cell, at chemical potentials midway between those of the film's equilibria with its two neighbouring solids. In rev-vdW-DF2's tests of this slab with Cl, CO and an adatom, a finer k-mesh than the energies' moved an energy of adsorption by up to 0.008 eV (0.5%), a wider cell (where the site was the same) by 0.005 eV (0.3%), and more held layers by 0.05 eV (3.1%), where the percentages are of those energies' mean size.", "method": "Plane-wave PAW DFT. rev-vdW-DF2 made the structures and vibrations, from starts that learned potentials proposed, and r²SCAN+rVV10, optB88-vdW and RPBE are single points on those structures. optB88-vdW is close kin to rev-vdW-DF2, so their agreement shows little, and RPBE has no dispersion, so it binds large fragments too weakly. A star marks what is adsorbed. Each fragment is alone in its cell on a clean face, where a film that grows is crowded and rough. Energies are electronic, with no zero-point energy unless they say so. The slab is Mo48Si24, with its lowest 32 atoms held, in a cell of 1.35 nm² by 25 Å, with a dipole correction. Its k-mesh is 2×2 shifted for structures and 3×3 shifted for energies, which are extrapolated from a Gaussian smearing of 0.2 eV. Each energy had a search for lower electronic states. rev-vdW-DF2's also tested for a magnet, and the other methods have spin only where it found one. Free molecules and solids were relaxed in rev-vdW-DF2 too, in cells and meshes of their own, and each method has one cutoff for them and the slab. Atoms count as bonded within 1.22 times the sum of their covalent radii plus 0.1 Å, and hollows of different stacking aren't told apart. Wavenumbers are with the slab held still, so by the reduced mass the stretch of a bond to one of its atoms is too low, by up to about half where that atom is much the lighter.", "search": "The learned potential PET-MAD relaxed 112 starts, which were made by bringing the free molecule down onto the face, so a form that lies behind a barrier isn't among them. It then tried 64 changes to the lowest. Another learned potential relaxed 144 more starts. DFT relaxed 5 of the proposed structures.", "known_errors": ["Against 9 binding energies of H, O and small molecules on Ru, Rh and Ir, derived from measurements, the mean absolute error was 0.33 eV (29% of the mean size) in rev-vdW-DF2, 0.49 (43%) in r²SCAN+rVV10, 0.33 (29%) in optB88-vdW and 0.29 (25%) in RPBE. In rev-vdW-DF2, all of them were too strong. RPBE's error is mostly that of NH₃ and two alkanes, which it binds too weakly or not at all. In rev-vdW-DF2, 7 differences between them of over 0.2 eV (0.61 on average) were 25% off, and 100% had the right sign. So rev-vdW-DF2 missed our pass mark (0.2 eV and 25%, with differences under 50% off and 85% right in sign). Trends between faces are barely tested. No measured case had a halogen, a precursor or a large ligand, or was on Mo or a compound.", "A random 75 early fragments were searched again, about three times as hard and from another seed. In rev-vdW-DF2 that found a state over 0.1 eV lower (3% of a mean formation energy) in 6 of them, by at most 0.8 eV. The larger ones among them had had about 50 to 65 starts on PET-MAD, where later ones have 112."], "first_starts_that_became_something_else_on_PET-MAD": {"SiBr3* + H*": 15}, "adsorption_energy_eV": {"reaction": "SiHBr3(g) → SiHBr3*", "rev-vdW-DF2": -0.61, "r²SCAN+rVV10": -0.64, "optB88-vdW": -0.66, "RPBE": 0.36, "range": "1.02 eV, 180% of their mean size (0.05 eV without RPBE)", "signs": "differ, but only by RPBE's"}, "formation_energy_eV": {"reaction": "3 HBr(g) + SiH4(g) → SiHBr3* + 3 H2(g)", "rev-vdW-DF2": -2.9, "r²SCAN+rVV10": -3.05, "optB88-vdW": -3.02, "RPBE": -1.7, "range": "1.35 eV, 51% of their mean size (0.15 eV without RPBE)", "signs": "agree"}, "desorption": {"about": "Whole, by detailed balance with an ideal gas, assuming that every collision sticks with no barrier, on 15 sites a nm². It may react sooner. The adsorbate's atoms vibrate harmonically on a rigid slab, with imaginary modes and those under 50 cm⁻¹ raised to that, which understates the entropy of what is loosely bound.", "°C": [200, 300, 400], "rev-vdW-DF2_zero_point_change_on_adsorbing_eV": 0.01, "free_energy_of_adsorption_at_10_Pa_eV": {"rev-vdW-DF2": [0.68, 0.93, 1.18], "r²SCAN+rVV10": [0.64, 0.89, 1.15], "optB88-vdW": [0.63, 0.88, 1.13]}, "log10_rate_constant_per_s": {"rev-vdW-DF2": [10.9, 11.8, 12.4], "r²SCAN+rVV10": [10.5, 11.5, 12.2], "optB88-vdW": [10.4, 11.4, 12.1], "range": [0.5, 0.4, 0.3]}, "unbound_at_this_structure_or_too_weakly_bound_for_a_rate_in": ["RPBE"]}, "in_rev-vdW-DF2": {"bonded": "Br to 1 Mo (×2)", "bonds_to_the_slab_Å": {"Br4–Mo(s)": [3.02], "Br5–Mo(s)": [2.93]}, "own_bonds_Å": {"Br1–Si2": 2.21, "Si2–H3": 1.48, "Si2–Br4": 2.24, "Si2–Br5": 2.26}, "bader_charge_e": -0.01, "bader_charges_e": {"Br1": -0.63, "Si2": 2.47, "H3": -0.6, "Br4": -0.62, "Br5": -0.62}, "work_function_eV": {"clean": 4.7, "with_it": 4.23}, "d_band_centre_of_the_bonded_atoms_when_clean_eV": -0.28, "largest_move_of_a_slab_atom_Å": 0.09, "wavenumbers_cm-1": "19 25 43 45 49 60 105 112 141 317 410 442 654 697 2197", "poses_and_their_eV_above_it_on_the_structures_mesh": [["H to 1 Mo", 0.0], ["Br to 1 Mo (×2)", 0.0]], "structure_Å": "Br1 0.00 0.00 5.44; Si2 0.09 -0.18 3.24; H3 0.39 -1.57 2.84; Br4 1.71 1.17 2.47; Br5 -1.92 0.45 2.41; Mo(s) 1.47 0.77 -0.52; Mo(s) -1.64 0.59 -0.50"}, "doubts": ["Some of these results are doubtful; see the notes after them."], "notes_on_the_results": {"doubts": ["In DFT 1 of its 5 starts didn't stay whole, and the lowest of those became SiBr3* + H*, so this minimum may be a high and short-lived one, whose energy is no guide to how strongly the face binds it."]}, "run_times": ["a search for a fragment's poses with the learned potential PET-MAD (77 atoms): 428 s on 16 vCPUs (AMD EPYC).", "relaxations with a learned potential, and not DFT (77 atoms): 12 s on one shared H100.", "rev-vdW-DF2 relaxation of a slab, 6 runs (72 to 77 atoms): 31 to 204 s each on 16 vCPUs (AMD EPYC, Intel Xeon).", "rev-vdW-DF2 single point on a slab, with a search for lower electronic states, 4 runs (72 to 77 atoms): 15 to 390 s each on 16 vCPUs (AMD EPYC).", "r²SCAN+rVV10 single point on a slab, with a search for lower electronic states, 2 runs (72 to 77 atoms): 108 to 209 s each on 16 vCPUs (AMD EPYC).", "optB88-vdW single point on a slab, with a search for lower electronic states, 2 runs (72 to 77 atoms): 43 to 74 s each on 16 vCPUs (AMD EPYC).", "RPBE single point on a slab, with a search for lower electronic states, 2 runs (72 to 77 atoms): 35 to 107 s each on 16 vCPUs (AMD EPYC, Intel Xeon).", "rev-vdW-DF2 force constants of an adsorbate by finite differences in the DFT code (77 atoms): 559 s on 16 vCPUs (AMD EPYC)."]}